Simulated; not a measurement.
{"formula": "Ba2Zn2P3", "space_group": "C2/m", "property": "orbital make-up of the electronic states", "method": {"name": "r²SCAN+rVV10, with Löwdin's projections of the states", "program": "our DFT code", "known_error": "In our tests on 61 crystals, our DFT code and VASP agreed within 0.05 eV on a centre and 1 point on a share nine times in ten, but another choice of orbitals often changes a share by 10 to 60% of itself, and typically moves a centre by 0.1 eV, or by 0.3 for an early metal's d and 0.7 for a metal's p."}, "notes": ["Our DFT code projects the states on free atoms' orbitals, made orthogonal by Löwdin's method, and our own script averages over energy, so counts and shares are approximate.", "A shell's centre is the mean energy of the middle 80% of its filled states, over all its element's atoms, and its marks are the means around their 10% and 90% points. Its count includes its share of the bonds, so a formally empty shell has one too.", "In our tests against measurement (in arXiv:1505.05245 and arXiv:2007.11150), r²SCAN put the d states of Zn and Cd 1.6 to 3.2 eV too high.", "Energies are from the valence-band top, and states are counted down to −17 eV. A shell may have gaps between its marks, so its centre is a mean and needn't be a level. Weight in a distant band can pull a mark far out, and the centre too.", "The shares of the highest filled and the lowest empty state are means over any states that are degenerate with them. Those within 0.3 eV can differ, since a flatter band nearby can outweigh that state.", "The rest of the states lies in shells that aren't named, such as most elements' outer s, or in no orbital, as between the atoms. Most metals' empty p shells aren't projected on, so their neighbours' counts and shares take in part of that weight.", "The empty d shell of Ba is projected on for the shares, and not for the counts.", "The d shell of Ba is wide enough to take in part of the neighbours' states, so its weight in the filled states can be too high.", "These states are calculated without spin–orbit coupling, which would split Ba 5p."], "caution": "The crystal's structure or ground state is in some doubt; see the notes after the results.", "values": {"filled_shells": {"Ba 5p": {"electrons_per_atom": 6.0, "centre_eV": -13.58, "lower_mark_eV": -14.1, "upper_mark_eV": -12.3}, "Zn 3d": {"electrons_per_atom": 10.0, "centre_eV": -7.5, "lower_mark_eV": -7.7, "upper_mark_eV": -7.2}, "P 3p": {"electrons_per_atom": 4.7, "centre_eV": -2.7, "lower_mark_eV": -6.1, "upper_mark_eV": -1.1}}, "shares_within_0.3_eV_of_the_valence_band_top_percent": {"P 3p": 76, "Ba 5d": 19, "Zn 3d": 1, "the rest": 4}, "shares_within_0.3_eV_of_the_conduction_band_bottom_percent": {"Ba 5d": 56, "P 3p": 21, "Zn 3d": 1, "the rest": 22}, "shares_of_the_highest_filled_state_percent": {"P 3p": 82, "Ba 5d": 14, "Zn 3d": 1, "the rest": 3}, "shares_of_the_lowest_empty_state_percent": {"Ba 5d": 63, "P 3p": 15, "Zn 3d": 1, "the rest": 21}}, "structure": {"cell": {"a": 16.617, "b": 4.233, "c": 11.965, "beta": 126.43}, "sites": [["Ba", "4i", 0.1103, 0, 0.4504], ["Ba", "4i", 0.2297, 0, 0.8331], ["Zn", "4i", 0.0845, 0, 0.1393], ["Zn", "4i", 0.464, 0, 0.1814], ["P", "4i", 0.1006, 0, 0.949], ["P", "4i", 0.361, 0, 0.7257], ["P", "4i", 0.4372, 0, 0.3856]], "relaxed_in": "r²SCAN+rVV10", "starting_structure": "a calculated one, made by putting other elements into a structure from the Materials Project or the Crystallography Open Database and relaxing it with the learned potential PET-OMat"}, "ground_state": {"method": "r²SCAN+rVV10", "program": "our DFT code", "energy_above_hull_meV_per_atom": 29, "magnetic_order": "none"}, "notes_on_the_results": {"notes": ["The highest energy at which Ba 5p holds most of the states is −13.21 eV, and the next band begins 1.25 eV above that.", "The remaining notes are on the crystal's structure and ground state.", "In r²SCAN+rVV10, a gap as narrow as this crystal's is often half the real one, or less."]}, "run_times": {"this_property": ["Our DFT code, r²SCAN+rVV10 single point with density of states, 2 runs (14 atoms, 8×8×8 k-mesh, 14×14×14 k-mesh for the density of states): 2.2 to 2.3 min each on 16 vCPUs (AMD EPYC).", "Of these, the runs added for the analysis of the shells (methods run: r²SCAN+rVV10) used 36 vCPU-minutes.", "Of these, the runs added for the analysis of the band edges (methods run: r²SCAN+rVV10) used 37 vCPU-minutes.", "A calculation may also rest on runs that weren't added for it."]}}